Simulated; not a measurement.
{"formula": "Mg2MnVO6", "space_group": "P1", "property": "band gap and magnetic moments under pressure", "method": {"name": "r²SCAN+U (U = 1.7 eV on Mn and 1 eV on V), from cells of slightly less and more volume with the shape and atoms relaxed, at 0 K", "program": "dft", "known_error": "In our tests of r²SCAN on nine mostly stiff crystals without moments, the gap's dE/d ln V was on average 1.0 eV from the measured one and its dE/dP 7 meV per GPa, though a soft crystal's error per GPa can be many times that, and those tests say nothing of a magnet's slopes."}, "notes": ["The remaining notes are on the crystal's structure and ground state.", "In our tests on oxides, the gap in r²SCAN with a U missed measured ones by 0.5 eV on average, and was about as often too wide as too narrow.", "r²SCAN+U can choose the wrong magnetic order, or give one to a crystal that really has none."], "caution": "Some of these results are doubtful; see the notes after them.", "values": {"gap_slope_with_pressure_meV_per_GPa": null, "gap_slope_with_log_volume_eV": null, "least_direct_gap_slope_with_log_volume_eV": 5.65, "log_moment_slope_with_log_volume": 0.0, "hydrostatic_bulk_modulus_GPa": 149}, "structure": {"cell": {"a": 4.976, "b": 5.048, "c": 5.34, "alpha": 61.93, "beta": 89.47, "gamma": 61.19}, "sites": [["Mg", "1a", 0, 0, 0], ["Mg", "1a", 0.4945, 0.0168, 0.481], ["Mn", "1a", 0.7825, 0.4374, 0.3543], ["V", "1a", 0.2833, 0.4253, 0.8536], ["O", "1a", 0.0752, 0.5157, 0.1649], ["O", "1a", 0.2091, 0.8578, 0.6983], ["O", "1a", 0.3985, 0.9539, 0.1469], ["O", "1a", 0.5623, 0.2689, 0.6623], ["O", "1a", 0.6871, 0.2479, 0.1703], ["O", "1a", 0.9304, 0.5189, 0.6602]], "relaxed_in": "r²SCAN+U (U = 1.7 eV on Mn and 1 eV on V)", "starting_structure": "a calculated one from the Alexandria database"}, "ground_state": {"method": "r²SCAN+U", "program": "dft", "energy_above_hull_meV_per_atom": 96, "band_gap_eV": 0.66, "magnetic_order": "ferromagnetic"}, "notes_on_the_results": {"notes": ["With 2% less and more volume (steps of 0.02 in ln V), and the shape and atoms relaxed, in the same magnetic order, the pressure changes by +3.14 and −2.81 GPa, which is a bulk modulus of 149 GPa. Each 1% of volume changes a by 0.23%, b by 0.30% and c by 0.33%, and the angles too.", "The r²SCAN+U gap changes by −103 meV when squeezed and by +82 meV when stretched. Those make no single slope. The squeezed side alone gives a dE/d ln V of 5.15 eV and the stretched side 4.11, and neither counts as a result.", "The least direct gap changes by −118 meV when squeezed and by +108 meV when stretched, so its dE/d ln V is 5.65 eV and its dE/dP is −38.0 meV per GPa.", "The integral of the spin density's size, which is 0.44 μB per atom, changes by +0.05% when squeezed and by +0.04% when stretched, so d ln m/d ln V is 0.00. The net moment doesn't change."]}, "run_times": {"this_property": ["r²SCAN+U relaxation in a fixed cell, 9 runs (10 atoms, 448 k-points, spin-polarised): from 34 s (1 step) to 91 s (7 steps) on 16 vCPUs (AMD EPYC), summing to 10 min.", "r²SCAN+U single point with band energies, 3 runs (10 atoms, 448 k-points, spin-polarised): from 25 s (bands at 160 k-points) to 30 s (bands at 159 k-points) on 16 vCPUs (AMD EPYC), summing to 80 s.", "Together these used 3.0 vCPU-hours."]}}